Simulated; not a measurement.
{"formula": "KPuSn2Br8", "space_group": "P2/m", "property": "band gap", "method": {"name": "HSE06, without phonons or spin–orbit coupling", "program": "dft", "known_error": "We have no test on such magnets, and in our tests on four magnetic dioxides of actinides HSE06 missed the measured gap by 0.3 eV on average."}, "notes": ["The least direct gap is taken within one spin.", "Spin–orbit coupling, which is left out, splits a partly filled f shell, and may change this gap markedly.", "Coordinates of k are in the reciprocal axes of the conventional cell.", "The remaining notes are on the crystal's structure and ground state.", "A partly filled 5f shell has several states in r²SCAN, and a calculation can end in one that is up to 0.1 eV per atom above the lowest, with another gap and another ranking of the magnetic orders.", "r²SCAN puts the filled 5f levels of plutonium too high and the empty ones too low, so the real gap may be much wider than r²SCAN's, as it was by 1.5 to 2 eV in our tests of three dioxides.", "r²SCAN+rVV10 can choose the wrong magnetic order, or give one to a crystal that really has none."], "caution": "The crystal's structure or ground state is in some doubt; see the notes after the results.", "values": {"band_gap_eV": 2.73, "gap_type": "indirect", "valence_top_at": "zone-boundary point k = (0, 0.5, 0.5)", "conduction_bottom_at": "zone-boundary point k = (0.5, 0.5, −0.5)", "least_direct_gap_eV": 2.78, "least_direct_gap_at": "zone-boundary point k = (0, 0.5, 0.5)", "band_gap_with_spin_orbit_eV": null}, "structure": {"cell": {"a": 6.787, "b": 8.885, "c": 7.091, "beta": 91.15}, "sites": [["K", "1a", 0, 0, 0], ["Pu", "1b", 0, 0.5, 0], ["Sn", "2l", 0.5, 0.2467, 0.5], ["Br", "2m", 0.2623, 0, 0.6279], ["Br", "2n", 0.2327, 0.5, 0.6614], ["Br", "4o", 0.2601, 0.2722, 0.1462]], "relaxed_in": "r²SCAN+rVV10", "starting_structure": "a calculated one from the Alexandria database"}, "ground_state": {"method": "r²SCAN+rVV10", "program": "dft", "energy_above_hull_meV_per_atom": 69, "band_gap_eV": 1.01, "band_gap_with_spin_orbit_eV": 0.83, "magnetic_order": "ferromagnetic", "kind_of_order_is_decided_in_this_method": false}, "notes_on_the_results": {"notes": ["Both edges belong to the majority spin.", "HSE06 with spin–orbit coupling isn't set up here for magnets. The change that the coupling makes in r²SCAN+rVV10 would leave a gap of 2.55 eV, but what it does to this partly filled shell there needn't hold in HSE06.", "The remaining notes are on the crystal's structure and ground state.", "The ground state's moments on plutonium are the spins alone, without the orbital moments that spin–orbit coupling brings. The real moments on plutonium, and their order, may be quite different, or they may vanish.", "The magnetic order is undecided, since the lowest states are too close to rank with confidence."]}, "run_times": {"this_property": ["HSE06 single point with band energies (12 atoms, 3×3×3 k-mesh, bands at 7 k-points, spin-polarised): 7.5 min on 16 vCPUs (Intel Xeon).", "HSE06 single point with band energies (12 atoms, 3×3×3 k-mesh, bands at 7 k-points, spin-polarised): 9.4 min on 32 vCPUs (Intel Xeon).", "PBEsol+U single point, 2 runs (12 atoms, 8 k-points, spin-polarised): 40 to 64 s each on 4 vCPUs (Intel Xeon).", "PBEsol+U search for the lowest filling of the orbitals (12 atoms, 8 k-points, spin-polarised, light settings): 4.1 min on 4 vCPUs (Intel Xeon).", "Together these used 7.4 vCPU-hours."]}}